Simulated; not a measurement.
{"formula": "Zr5NbRu6", "space_group": "Immm", "property": "plasma frequency and Fermi velocity", "method": {"name": "r²SCAN", "program": "The DFT code and BoltzTraP2 26.3.1", "known_error": "In our tests on 28 metals, its plasma frequencies missed the measured ones by 13% in the median and were mostly too high, most of all in the magnets Fe and FeSn, at 1.7 and 2.6 times the measured."}, "notes": ["BoltzTraP2 interpolated the bands from 1178 irreducible k-points. The sums over the Fermi surface are at 300 K, without spin–orbit coupling. The plasma frequency is Drude's, unscreened. All electrons are taken to have one mean free path λ, which isn't calculated. Correlations that make electrons heavier are left out."], "structure": {"cell": {"a": 4.584, "b": 6.481, "c": 13.75}, "sites": [["Zr", "2a", 0, 0, 0], ["Zr", "4i", 0, 0, 0.335], ["Zr", "4j", 0.5, 0, 0.1671], ["Nb", "2d", 0.5, 0, 0.5], ["Ru", "4h", 0, 0.2457, 0.5], ["Ru", "8l", 0, 0.2524, 0.1645]], "relaxed_in": "r²SCAN", "starting_structure": "a calculated one from the Alexandria database"}, "values": {"plasma_frequency_eV": 4.36, "rms_fermi_velocity_1e5_m_per_s": 5.54, "resistivity_times_mean_free_path_1e-16_ohm_m2": 16.2, "lowest_plasma_frequency_eV": 4.17, "highest_plasma_frequency_eV": 4.63, "resistivity_times_mean_free_path_along_best_axis_1e-16_ohm_m2": 15.2, "resistivity_times_mean_free_path_along_worst_axis_1e-16_ohm_m2": 17.4}, "ground_state": {"method": "r²SCAN", "program": "dft", "energy_above_hull_meV_per_atom": 17, "magnetic_order": "none"}, "notes_on_the_results": {"notes": ["The plasma frequency is 4.63 eV along b, 4.26 along c and 4.17 along a, with a root mean square of 4.36. On their own k-mesh, these sums have 0.40 states per eV and atom at the Fermi level.", "The resistivity times λ is 15.2 × 10⁻¹⁶ Ω m² along b, 16.3 along c and 17.4 along a, with a harmonic mean of 16.2."]}, "run_times": {"this_property": ["r²SCAN single point with band energies, 8 runs (12 atoms, 240 k-points): from 10 s (bands at 66 k-points) to 31 s (bands at 589 k-points) on 16 vCPUs (AMD EPYC), summing to 3.1 min.", "BoltzTraP2, band interpolation and Boltzmann transport, 4 runs (12 atoms): from 5 s (9 bands, 66 irreducible k-points) to 12 s (10 bands, 1,178 irreducible k-points) on 4 vCPUs (AMD EPYC), summing to 31 s.", "Together these used 51 vCPU-minutes."]}}